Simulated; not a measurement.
{"formula": "CaCo5As3", "space_group": "Cmcm", "property": "magnetic ground state among collinear orders", "method": {"name": "r²SCAN", "program": "dft", "known_error": "On metals of V to Ni other than oxides and halides in our tests, it told rightly whether a magnet has a net moment or is an antiferromagnet in 82 of 96, made strong magnets' net moments 14% too large on average, and gave moments to 13 of 22 that have no magnetic order. Its competing phases and elements may have used any of our builds. Put on one zero, their energies agreed within 0.13 meV per atom in nine of ten, but about one magnetic run in fifty ended in another state."}, "notes": ["The moments are spins alone, and a site's is that within a sphere whose radius is about 0.4 of its atom's shortest bond.", "A label such as Co1 counts that element's sites, in the structure's order.", "r²SCAN puts the magnetic metals Cr, Fe and Co too low in energy beside many of their compounds, so one that has been made can seem unstable, most of all where that element is among its competing phases.", "Plain r²SCAN's moments in the antiferromagnetic metals that we tested were about right where the measured ones are large, but 1 to 2 μB too high where those are about 2 μB or less. Plain r²SCAN also gives moments, small or large, to many metals that have no magnetic order."], "caution": "Some of these results are doubtful; see the notes after them.", "values": {"magnetic_order": "antiferromagnetic", "kind_of_order_is_decided_in_this_method": true, "net_moment_μB_per_formula_unit": 0.0, "site_moments_μB": {"Co1": [0.47, -0.47], "Co2": [0.91, -0.91], "Co3": [1.31, -1.31, 1.25, -1.25]}, "list_of_orders": [{"order": "the ground state's order (spins opposed in none of the Co3–Co3 pairs at 2.35 Å, half of the Co1–Co2 pairs at 2.44 Å, half of the Co1–Co3 pairs at 2.59 Å, none of the Co2–Co2 pairs at 2.73 Å and all of the Co3–Co3 pairs at 3.63 Å)", "energy_meV_per_magnetic_atom": -14.1}, {"order": "spins opposed in none of the Co3–Co3 pairs at 2.35 Å, none of the Co1–Co2 pairs at 2.44 Å, half of the Co1–Co3 pairs at 2.59 Å, half of the Co2–Co2 pairs at 2.73 Å and all of the Co3–Co3 pairs at 3.63 Å", "energy_meV_per_magnetic_atom": -6.2}, {"order": "spins opposed in none of the Co3–Co3 pairs at 2.35 Å, all of the Co2–Co2 pairs at 2.73 Å and all of the Co3–Co3 pairs at 3.63 Å (0.8 to 1.3 μB on only 4/5 of the Co)", "energy_meV_per_magnetic_atom": -0.4}, {"order": "parallel spins (0.4 to 1.1 μB on Co)", "energy_meV_per_magnetic_atom": 0}, {"order": "spins opposed in all of the Co3–Co3 pairs at 2.35 Å, none of the Co1–Co2 pairs at 2.44 Å, none of the Co1–Co3 pairs at 2.59 Å, none of the Co2–Co2 pairs at 2.73 Å and none of the Co3–Co3 pairs at 3.63 Å", "energy_meV_per_magnetic_atom": 72}]}, "structure": {"cell": {"a": 3.71, "b": 12.006, "c": 11.568}, "sites": [["Ca", "4c", 0, 0.1624, 0.25], ["Co", "4a", 0, 0, 0], ["Co", "8f", 0, 0.193, 0.5643], ["Co", "8f", 0, 0.4521, 0.1487], ["As", "4c", 0, 0.8797, 0.25], ["As", "8f", 0, 0.3795, 0.5433]], "relaxed_in": "r²SCAN", "starting_structure": "a calculated one from the Alexandria database"}, "ground_state": {"method": "r²SCAN", "program": "dft", "energy_above_hull_meV_per_atom": 69}, "notes_on_the_results": {"notes": ["By their coarse meshes of k-points, the list's energies can be several meV off.", "Spins are parallel out to 2.74 Å, and opposed in all of the Co3–Co3 pairs at 3.63 Å and in none of the Co2–Co2 pairs at 3.71 Å. That leaves out the Co atoms with smaller moments.", "This is the lowest state found from 84 collinear starts. The list's distances and energies, per magnetic atom, are from rougher runs with fewer k-points, on the structure relaxed from parallel spins. With the two compared states relaxed and with the full k-points, this state lies 16.8 meV per magnetic atom below parallel spins. The list leaves out further states, from +3.9 up. The atoms that count as magnetic here are 4/5 of the Co."]}}